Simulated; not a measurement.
{"formula": "BaSrPt2Ga2", "space_group": "P-3m1", "property": "optical response and colour of a metal", "method": {"name": "r²SCAN", "program": "dft", "known_error": "In our tests on 21 metals, its reflectance near 633 nm missed the measured one by 4 percentage points in the median, but by 19 to 28 in copper, TiN and AuAl₂, and in an earlier test by 38 in VN."}, "notes": ["The spectrum is that of independent particles, without local fields or spin–orbit coupling. The free electrons' damping isn't calculated, but taken as 0.1 eV. The transitions between bands are smeared by 0.1 eV, and their lifetimes, which would smooth peaks and dips, are left out.", "A reflectance is a flat surface's at normal incidence, and the colour is that of its mirror reflection in daylight. They and ε are means over polarisations. The film is free-standing and has that mean ε, and the sunlight is AM1.5G. The sphere is far smaller than the wavelength, and a value for a range is a mean over photon energy. The dip is the lowest clear local minimum from 390 to 750 nm, and its place is only rough.", "The lowest plasmon is taken as the first energy at which ε₁ rises through zero with an ε₂ under 2, or under 5 if that zero is sharp. The strongest peak of energy loss can lie far higher. Over 8 eV ε₁ often grazes zero, so the plasmon can be many eV wide, and another zero could have counted. Its energy hasn't been tested against measurement."], "structure": {"cell": {"a": 4.354, "c": 9.263}, "sites": [["Ba", "1a", 0, 0, 0], ["Sr", "1b", 0, 0, 0.5], ["Pt", "2d", "1/3", "2/3", 0.2633], ["Ga", "2d", "1/3", "2/3", 0.7377]], "relaxed_in": "r²SCAN", "starting_structure": "a calculated one from the Alexandria database"}, "values": {"unscreened_plasma_energy_of_free_electrons_eV": 4.61, "least_unscreened_plasma_energy_over_polarisations_eV": 2.75, "polarisation_of_plasmon_and_onset": "across c", "lowest_plasmon_eV": 11.17, "interband_onset_eV": null, "reflectance_percent": {"450 nm": 50, "550 nm": 55, "633 nm": 49, "650 nm": 49}, "permittivity_at_633_nm": {"ε1": -5.2, "ε2": 11}, "dip_in_reflectance": {"wavelength_nm": 400, "reflectance_percent": 32}, "interband_ε2": {"0.5 eV": 72, "0.75 eV": 38, "1 eV": 15, "1.25 eV": 9.2, "1.5 eV": 13, "2 eV": 11, "3 eV": 5.3, "5 eV": 3.8}, "plasmonic_quality_−ε1/ε2_at_633_nm": 0.45, "colour_CIELAB": {"L*": 78, "a*": -6, "b*": 4, "C*": 7}, "sunlight_absorbed_by_an_opaque_piece_percent": 39, "daylight_through_a_10_nm_film_percent": 40, "width_of_hyperbolic_range_eV": 0.16, "absorption_of_a_small_sphere_in_water_um2_per_um3": {"400 to 700 nm": 28, "700 to 1350 nm": 11}, "mean_interband_ε2_from_800_to_2500_nm": 25}, "ground_state": {"method": "r²SCAN", "program": "dft", "energy_above_hull_meV_per_atom": 52, "magnetic_order": "none"}, "notes_on_the_results": {"notes": ["The free electrons' plasma energy is 4.61 eV (5.3 across c and 2.7 along c). The plasmon is given for light polarised across c, where the crystal conducts best. That polarisation's ε₁ first rises through zero at 3.12 eV, but with an ε₂ of 5.5 that is too damped to count as a plasmon. The lowest zero that is sharp, or has little loss, is the plasmon at 11.17 eV.", "Up to 8 eV, the mean ε₂ of the transitions between bands has local peaks of 15 at 1.6 eV and 7.7 at 3.4 eV. For light polarised across c, the ε₂ of the transitions between bands is already over 1 at 0.3 eV, the lowest energy that is looked at, so no onset is given. A clear window, in which it stays under 1 just above the plasmon, is looked for only where the plasmon lies under 5 eV.", "At 633 nm, by axis, ε is −9.3 + 15i across c and 3.1 + 4.0i along c. Depending on the polarisation, it reflects 64% across c and 20% along c, a contrast of 44 points.", "Between 0.5 and 5 eV, a small sphere of it in water absorbs with its most prominent peak at 2.84 eV, where its cross-section for each volume is 61 μm² per μm³ and ε is −3.4 + 3.6i for the polarisation that absorbs most. By 5 eV that cross-section has risen further, to 92. The sphere's plasmon needs ε₁ near −3.5 and a small ε₂.", "From 2.66 eV to 2.82 eV the crystal is hyperbolic: ε₁ is negative for one polarisation and positive for another, and in both larger in size than ε₂. The loss matters least at 2.76 eV, where ε is −4.8 + 3.7i across c and 5.2 + 4.7i along c. Its lower end is set by the positive ε₁, and just beyond it ε is 4.4 + 4.4i along c. Its upper end is set by the negative ε₁, and just beyond it ε is −3.5 + 3.6i across c."]}, "run_times": {"this_property": ["r²SCAN single point with independent-particle optics (6 atoms, 450 k-points, 105 bands, k·p interpolation between the k-points): 58 s on 4 vCPUs (AMD EPYC)."]}}